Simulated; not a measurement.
{"film": "amorphous In–Zn oxide (In:Zn = 1:3)", "defect": "one added H", "method": "Plane-wave PAW DFT in VASP 6.6.1, with the potentials In_d, Ga_d_GW, Zn, O and H, at 450 eV, in a periodic amorphous cell of about 72 metal atoms, made self-consistent at the one k-point (¼, ¼, ¼). Each run begins with a rough one in PBEsol, which in a charged cell gives a BRMIX warning, as it starts from neutral atoms. Every run is a single point at a structure that r²SCAN relaxed in our DFT code, in a cell that a learned potential had quenched. A defect's structure is a minimum from a search about one site. It needn't be the lowest there, nor its charge the stable one. The cell has one defect for about 100 O, and a uniform background cancels any charge. Its O are matched to the perfect film's by the least movement, which also names any vacant site, and a distance from the defect is from the nearest of that site and its H. r²SCAN and LAK are meta-GGAs, and HSE06 is a screened hybrid. A shift is a core electron's binding energy, as XPS sees it, less its element's mean in the perfect cell. An initial-state shift has no hole, and is that of the depth of r²SCAN's 1s level, for the metals too. A shift with the hole comes from the cost in total energy of taking an electron from one atom's O 1s, In 3d, Ga 2p or Zn 2p shell and out of the cell, while the valence electrons relax, without spin, and the atoms and the other core electrons are held. That cost less the 1s level's depth is set against its mean over eight O, or two atoms of that metal, drawn at random from the perfect cell, and the difference is added to the initial-state shift. A defect's cell is aligned with the perfect one on the levels of the half of the atoms that lie furthest from the defect. The atoms described are any hydroxyl's O, the nearest metal to any H on metal and, where electrons are trapped, the nearby metal or pair of metals whose spheres gain most s electrons in r²SCAN. Beside an H, those must also match the metals that hold the electrons in our DFT code. If that leaves no O or no metal, the most changed one is added, which is that within 4 Å whose 1s level the defect moves most, up or down. In, Ga and Zn count as bonded to O within 2.65, 2.35 and 2.5 Å, and to H within 2.45, 2.2 and 2.25, and H to O within 1.3.", "film's_making": "The film is modelled by 7 cubic, periodic and stoichiometric cells of 153 atoms, with no surface and no hydrogen of their own. A learned potential cooled each from a melt, at 30 K/ps from 1,900 to 700 K, at no pressure. Most compositions were cooled more slowly, but those like this one then tend to crystallise. 3 more of this film's cells were dropped for beginning to crystallise. r²SCAN relaxed the cells to zero pressure, though a cube keeps a shear stress of about 1 GPa, and aged them: it put a vacancy (neutral, and +2) or a proton at each O, or a hydride beside each metal atom, relaxed, undid that and relaxed again, and kept any form that was over 0.04 eV lower with no O–O or metal–metal bond. A wider search can still find lower ones. A sputtered or ALD film isn't made so, and its structure may differ.", "known_errors": "An initial-state shift can have the wrong sign beside a defect: in our first 450 or so defects, r²SCAN's hole added 0.4 to 1.0 eV at a hydroxyl, and took 0.3 to 1.0 eV from a metal with trapped electrons, 0.2 ± 0.1 from a hydride's metal and 0.1 ± 0.2 from an O beside a vacancy. Beside a charged defect that was alone, with no free carriers, the shifts would be roughly 0.2 eV higher for each positive charge and lower for each negative one, which can be 100% of them, and that isn't added. The few drawn atoms leave the zero of the shifts with a hole unsure by about 0.04 eV, or 8% of a shift of 0.5 eV. In five defects' cells, a cutoff of 600 eV or four k-points moved r²SCAN's shifts by at most 0.01 eV, or 2% of their mean size. Between gases, such shifts were within about 5% of those of PySCF with all electrons, though each metal had only two or three gases. No larger cell was tried, and no second code has repeated a film.", "lab_check": "Against hydroxyls' measured O 1s shifts in eight crystalline hydroxides and oxyhydroxides, r²SCAN's were 14% (0.16 eV) off on average, mostly too small, which passes our bar of 25%. LAK's and HSE06's were 12% off. In amorphous InGaZnO₄, ZnGa₂O₄ and ZnAl₂O₄, seven separations of O 1s from a metal's line, less the same in that metal's own oxide, were 92% (0.23 eV) off in r²SCAN, which misses that bar, though the sources themselves scatter by 0.1 to 0.3 eV. The shifts of metal–metal bonds in GaSe and InSe had the right sign and were 33% too small, but are too few for a test. No shift at a vacancy or a hydride was checked.", "series": "XPS shifts: added H atoms in amorphous In–Zn oxide (In:Zn = 1:3)", "cell": {"name": "cell 7, site 83", "atoms_with_no_defect": "In18 Zn54 O81", "side_Å": 12.42, "film's_density_g/cm³": 6.03}, "charge": "−1", "hydrogen_is": "a hydroxyl", "atoms_within_4_Å_of_the_defect_or_described_below,_by_their_numbers_in_this_cell,_xyz_in_Å": "H 153: 0.00 0.00 0.00; O 102: 0.22 -0.43 0.85; O 139: -0.60 0.84 -1.63; Zn 21: 0.20 0.97 2.32; Zn 55: 1.33 0.77 -2.15; Zn 27: -1.45 -0.98 -1.99; Zn 28: -0.86 -2.32 1.01; O 97: -2.11 -1.84 -0.47; Zn 52: 2.01 -1.64 1.15; In 0: -0.40 2.77 -0.57; O 136: 2.49 -0.59 -1.47; O 94: -0.09 2.73 1.48; O 83: 1.60 2.45 -1.13; Zn 63: 1.51 -2.40 -1.59; O 135: -2.23 0.44 2.41; O 99: -0.21 -2.34 -2.47; In 12: -3.25 -0.57 0.87; Zn 37: 3.51 0.03 0.16; O 126: 0.67 -2.81 2.00; In 15: -2.66 1.49 -2.40; O 147: 0.34 -0.27 3.91; O 90: -3.83 0.43 -0.86", "about_this_form": ["In r²SCAN this form's highest filled level lies over the conduction edge or within 0.3 eV of it, so in a larger cell the band may take its electrons.", "Its H is bonded as at charge +1, and metals nearby trap the two further electrons. Except in Ga-rich films with no In, such forms nearly always lie over their site's form at +1 in HSE06, even with the Fermi level at the conduction edge.", "The film doesn't go back once this defect is undone, so its changes include a lasting rearrangement."], "atoms": [{"line": "O 1s of atom 102", "is": "a hydroxyl's O", "neighbours_(and_how_many_O_each_metal_has)": "Zn at 2.03 Å (5 O), Zn at 2.19 Å (3 O), Zn at 2.19 Å (5 O); H at 0.977 Å", "from_the_defect_Å": 0.98, "in_the_perfect_film": "Zn at 1.86 Å (3 O), Zn at 2.00 Å (4 O), Zn at 2.10 Å (4 O), In at 2.20 Å (5 O)", "moved_from_there_Å": 2.11, "initial-state_shift_in_r²SCAN_eV": 0.43, "of_which_the_change_from_the_perfect_film_eV": 0.13, "shift_with_the_hole_eV": {"r²SCAN": 1.01, "LAK": 1.14, "HSE06": 0.99}}, {"line": "Zn 2p of atom 37", "is": "a metal with a share of the trapped electrons", "neighbours": "O at 2.01, 2.02 and 2.04 Å; nearest metal Zn at 2.45 Å", "from_the_defect_Å": 3.51, "in_the_perfect_film": "O at 2.00, 2.03, 2.05 and 2.06 Å; nearest metal Zn at 3.03 Å", "moved_from_there_Å": 0.32, "s_electrons_gained_in_r²SCAN": 0.08, "initial-state_shift_in_r²SCAN_eV": 0.78, "of_which_the_change_from_the_perfect_film_eV": 0.39, "shift_with_the_hole_eV": {"r²SCAN": 0.19, "LAK": 0.1, "HSE06": 0.16}}, {"line": "Zn 2p of atom 52", "is": "a metal with a share of the trapped electrons", "neighbours": "O at 1.97, 2.19 and 2.20 Å; nearest metal Zn at 2.45 Å", "from_the_defect_Å": 2.84, "in_the_perfect_film": "O at 1.86, 1.91 and 1.98 Å; nearest metal Zn at 2.70 Å", "moved_from_there_Å": 1.33, "s_electrons_gained_in_r²SCAN": 0.05, "initial-state_shift_in_r²SCAN_eV": 1.15, "of_which_the_change_from_the_perfect_film_eV": 0.23, "shift_with_the_hole_eV": {"r²SCAN": 0.44, "LAK": 0.38, "HSE06": 0.37}}], "other_atoms_within_4_Å": {"columns": "the atom (and its neighbours), its distance from the defect in Å, its initial-state shift in r²SCAN, and the change in that from the perfect film, in eV", "rows": ["O 139 (In2Zn2) 1.93 0.08 0.24", "Zn 21 (5 O, was 4 O) 2.52 0.34 -0.19", "Zn 55 (4 O) 2.64 -0.02 0.02", "Zn 27 (4 O, was 5 O) 2.65 -0.40 -0.18", "Zn 28 (5 O, was 4 O) 2.67 0.21 0.02", "O 97 (In2Zn2, was InZn3) 2.84 -0.36 -0.31", "In 0 (5 O) 2.85 -0.31 0.02", "O 136 (Zn4) 2.95 0.28 -0.21", "O 94 (InZn3) 3.11 0.23 -0.22", "O 83 (InZn3) 3.14 -0.42 -0.03", "Zn 63 (4 O) 3.25 0.28 0.11", "O 135 (InZn3, was InZn2) 3.31 -0.04 0.19", "O 99 (InZn3) 3.41 0.17 0.10", "In 12 (5 O) 3.41 -0.38 -0.04", "O 126 (InZn3) 3.52 0.04 -0.12", "In 15 (6 O) 3.87 -0.66 0.04", "O 147 (InZn3) 3.94 0.17 -0.12", "O 90 (In3, was In3Zn) 3.95 -0.83 -0.36"]}, "initial-state_shifts_in_r²SCAN_of_the_cell's_80_O_other_than_a_hydroxyl's": {"mean_change_from_the_perfect_film_of_the_10_within_4_Å_eV": -0.08, "greatest_eV": {"here": 0.64, "at_the_same_sites_in_the_perfect_film": 0.6}, "number_over_+0.8_eV": {"here": 0, "at_the_same_sites_in_the_perfect_film": 0}}, "rough_addition_to_the_shifts_beside_the_defect_if_it_were_alone,_with_no_background_or_free_carriers,_as_a_point_charge_in_the_film's_calculated_static_permittivity_eV": -0.2, "mean_seconds_for_one_hole_on_16_vCPUs,_with_the_last_two_starting_from_r²SCAN's_orbitals": {"the start in PBEsol": 174, "r²SCAN": 287, "LAK": 437, "HSE06": 2007}, "run_times": ["r²SCAN ground state, with core levels and field gradients, in VASP, 2 runs (153 to 154 atoms): 355 to 467 s each on 16 vCPUs (AMD EPYC, Intel Xeon).", "single points with a core hole in r²SCAN, then LAK, then HSE06, in VASP, 3 runs (154 atoms): 2,289 to 3,850 s each on 16 vCPUs (AMD EPYC, Intel Xeon).", "LAK ground state, with core levels and field gradients, in VASP (154 atoms): 470 s on 16 vCPUs (Intel Xeon).", "HSE06 ground state, with core levels and field gradients, in VASP (154 atoms): 2,334 s on 16 vCPUs (Intel Xeon)."]}